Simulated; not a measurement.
{"formula": "Sr2Ir2Ge", "space_group": "C2/c", "property": "Mössbauer parameters", "of": {"nucleus": "193Ir"}, "method": {"name": "r²SCAN", "program": "dft", "known_error": "These runs use's own PAW data, which differ from the ground state's."}, "notes": ["Spin–orbit coupling is left out, which can move the gradients at and beside Ir. In our tests it moved some heavy elements' by next to nothing, and Bi's in Bi₂Se₃ by over half."], "values": {"sites": {"Ir": {"isomer_shift_mm_per_s": 1.34, "quadrupole_splitting_mm_per_s": -3.55, "Vzz_1e21_V_per_m2": -21.3, "asymmetry": 0.7, "Vzz_axis": "towards a neighbouring Ir"}}}, "structure": {"cell": {"a": 9.849, "b": 6.149, "c": 7.703, "beta": 100.82}, "sites": [["Sr", "8f", 0.1463, 0.1356, 0.1382], ["Ir", "8f", 0.1377, 0.3514, 0.51], ["Ge", "4e", 0, 0.5703, 0.25]], "relaxed_in": "r²SCAN", "starting_structure": "a calculated one from the Open Quantum Materials Database"}, "ground_state": {"method": "r²SCAN", "program": "dft", "energy_above_hull_meV_per_atom": 0, "magnetic_order": "none"}, "notes_on_the_results": {"notes": ["The parameters are for atoms at rest. Velocities are for the γ ray of 73 keV. The splitting has the sign of eQVzz, for the ground level's tabulated quadrupole moment Q of +751 mb (Stone, IAEA, INDC(NDS)-0833, 2021).", "By Löwdin's projections in the DFT code, Ir's d orbitals hold 8.13 electrons, and dxy + dx²−y² − (dxz + dyz)/2 − dz² is +0.29, with z along the axis of Vzz. These counts move charge from anions to cations, so they compare only between sites with like neighbours, and to about 0.03 electron. A positive imbalance makes Vzz more positive, but uneven p orbitals, which aren't counted, often outweigh it.", "The isomer shift is against Ir metal, from the density at the nucleus by a straight line that is fitted to the measured shifts of 7 sites. So few sites make the known error itself unsure, and five of them are complex ions, which we calculated in salts of our own choice."]}, "run_times": {"this_property": ["r²SCAN single point with electric field gradients (10 atoms, 1,764 k-points): 99 s on 16 vCPUs (Intel Xeon).", "r²SCAN single point with electric field gradients on a coarser k-mesh as a check (10 atoms, 847 k-points): 60 s on 4 vCPUs (Intel Xeon).", "r²SCAN single point (10 atoms, 405 k-points): 18 s on 16 vCPUs (AMD EPYC).", "Together these used 35 vCPU-minutes."]}}